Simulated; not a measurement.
{"formula": "FeZn8", "space_group": "I4/mmm", "property": "relaxed structure and formation energy", "method": {"name": "r²SCAN", "program": "dft", "known_error": "On magnetic metals in our tests, it missed measured formation enthalpies by 0.08 eV per atom and volumes by 2% on average. Its competing phases and elements may have used any of our builds. Put on one zero, their energies agreed within 0.13 meV per atom in nine of ten, but about one magnetic run in fifty ended in another state."}, "notes": ["The hull is built from a list of measured and predicted phases of these elements, in the same method. Most of those were relaxed by a learned potential and then loosely by DFT, which in a few left the potential's cell as it was.", "In our tests the cohesive energies of 22 transition metals missed by 0.4 eV per atom on average, and a compound carries its elements' errors in proportion.", "The states at the Fermi level are averaged over about 0.1 eV.", "A label such as Zn1 counts that element's sites, in the structure's order.", "The formation energy is relative to ferromagnetic bcc Fe and hcp Zn.", "Our list of phases has no other structure of this formula, so none was compared.", "r²SCAN puts the magnetic metals Cr, Fe and Co too low in energy beside many of their compounds, so one that has been made can seem unstable, most of all where that element is among its competing phases. In our tests, the formation energies of CoSb, Co₂P, Zr₂Co, HfCo₂, FeGe, FeSi and Cr₃Si lay about 0.1 to 0.2 eV per atom above measured ones, but those of Pt's alloys with Cr or Fe (CrPt₃, FePt, FePt₃ and Fe₃Pt) lay about as far below.", "r²SCAN can give a metal moments that are too large, or that the real one lacks, and can choose the wrong order."], "caution": "Some of these results are doubtful; see the notes after them.", "structure": {"cell": {"a": 8.053, "c": 3.785}, "sites": [["Fe", "2a", 0, 0, 0], ["Zn", "8h", 0.3351, 0.3351, 0], ["Zn", "8i", 0.3321, 0, 0]], "relaxed_in": "r²SCAN", "before_relaxation": {"source": "a calculated one from the Alexandria database", "space_group": "C2/m", "cell": {"a": 8.986, "b": 8.2, "c": 3.762, "beta": 113.17}, "sites": [["Fe", "2a", 0, 0, 0], ["Zn", "4g", 0, 0.3304, 0], ["Zn", "4i", 0.33, 0, 0.327], ["Zn", "8j", 0.1627, 0.1632, 0.6603]]}}, "values": {"formation_energy_eV_per_atom": 0.026, "energy_above_hull_meV_per_atom": 39, "cohesive_energy_eV_per_atom": 1.8, "band_gap_eV": 0.0, "states_at_fermi_level_per_eV_per_atom": 0.25, "unenhanced_sommerfeld_coefficient_mJ_per_K2_per_mol_of_atoms": 0.58, "density_g_per_cm3": 7.83, "volume_Å3_per_atom": 13.64, "magnetic_order": "antiferromagnetic", "kind_of_order_is_decided_in_this_method": true, "net_moment_μB_per_formula_unit": 0.0, "dimensions_of_bonding": 3, "is_polar": false, "nearest_neighbours_Å": {"Zn–Zn": 2.66, "Fe–Zn": 2.67}, "neighbours": {"Fe": "12 Zn at 2.67 Å [cuboctahedron]", "Zn1": "10 Zn at 2.66 to 2.71 Å and 2 Fe at 2.67 Å [cuboctahedron]", "Zn2": "1 Fe at 2.67 Å and 11 Zn (4 at 2.68, 4 at 2.69 and 3 at 2.70 Å) [cuboctahedron]"}, "shortest_distances_of_other_pairs_Å": {"Fe–Fe": 3.78}, "lowest_mixture_of_other_formulas": [{"formula": "FeZn13", "space_group": "C2/m", "share_of_atoms": 0.832, "formation_energy_eV_per_atom": -0.009, "structure_is_from": "the Materials Project"}, {"formula": "Fe4Zn9", "space_group": "I-43m", "share_of_atoms": 0.168, "formation_energy_eV_per_atom": -0.031, "structure_is_from": "the Materials Project"}], "energy_above_that_mixture_meV_per_atom": 39}, "notes_on_the_results": {"notes": ["DFT reaches this structure both by itself and after a learned potential has taken the relaxation's first steps. No distortion of lower symmetry was looked for, except any that an order of spins or orbitals brings, so the crystal may be unstable against one.", "The crystal's relaxation began in space group C2/m with 9 atoms in the primitive cell, and ended within 0.03 Å of the higher symmetry of space group I4/mmm.", "In its magnetic order, a distortion strains the crystal by up to 0.3%, which is averaged out in the structure that is given."]}, "run_times": {"relaxation_and_ground_state": ["The learned potential PET-OMat, first guess at the structure, which DFT may not use (9 atoms): 10 s on 4 vCPUs (AMD EPYC).", "r²SCAN single point, 3 runs (9 atoms): from 17 s (288 k-points, light settings) to 22 s (81 k-points, spin-polarised) on 4 vCPUs (Intel Xeon), summing to 59 s.", "r²SCAN single point, 15 runs (spin-polarised, light settings): from 5 s (9 atoms, 288 k-points) to 13 s (18 atoms, 144 k-points) on 16 vCPUs, summing to 2.0 min.", "r²SCAN relaxation, 5 runs (spin-polarised): from 7 s (9 atoms, 120 k-points, 5 steps) to 29 s (18 atoms, 324 k-points, 4 steps) on 16 vCPUs (AMD EPYC), summing to 1.7 min.", "r²SCAN single point with band energies (18 atoms, 324 k-points, bands at 246 k-points, spin-polarised): 57 s on 16 vCPUs (AMD EPYC).", "Together these used 78 vCPU-minutes."]}}